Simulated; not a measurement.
{"formula": "C9H12N2O5", "space_group": "P2_1", "property": "Bader charges", "method": {"name": "r²SCAN+rVV10, with Bader's analysis of the density", "program": "our DFT code", "known_error": "In our tests on over 100 crystals, our DFT code's and VASP's mean charges of an element differed by 0.01 e in the median, and by about 0.3 e at most, in perchlorates, where our DFT code's match a calculation with all the electrons."}, "notes": ["Sites are numbered by element in the order of the structure's list, and are given only where an element's atoms differ by 0.05 e or more.", "A Bader charge is not an oxidation state: in a salt it's usually smaller, and in an alloy it also counts how the atoms share the space.", "Our own script averages the atoms' charges, and gives any maximum of the density on a bond between two like atoms of a non-metal or metalloid to those atoms.", "The remaining notes are on the crystal's structure and ground state.", "In a crystal of molecules, the gap in r²SCAN+rVV10 was typically 35 to 45% narrower than by G₀W₀ in our tests."], "values": {"mean_charges_e": {"C": 0.68, "H": 0.22, "O": -1.22, "N": -1.34}, "charges_of_unlike_sites_e": {"C1": -0.01, "C2": 0.02, "C3": 0.01, "C4": 1.53, "C5": 0.51, "C6": 0.03, "C7": 1.53, "C8": 0.52, "C9": 2.02, "H1": 0.04, "H2": 0.05, "H3": 0.06, "H4": 0.05, "H5": 0.03, "H6": 0.62, "H7": 0.54, "H8": 0.02, "H9": 0.62, "H10": 0.03, "H11": 0.01, "H12": 0.52, "O1": -1.24, "O2": -1.25, "O3": -1.19, "O4": -1.18, "O5": -1.24}, "mean_basin_volumes_Å3": {"C": 6.2, "H": 4.7, "O": 16.2, "N": 13.0}}, "structure": {"cell": {"a": 7.314, "b": 6.751, "c": 9.357, "beta": 107.68}, "sites": [["C", "2a", 0.0149, 0, 0.1164], ["C", "2a", 0.0699, 0.4316, 0.7565], ["C", "2a", 0.0764, 0.0115, 0.3914], ["C", "2a", 0.0742, 0.2092, 0.7504], ["C", "2a", 0.1555, 0.1632, 0.1896], ["C", "2a", 0.25, 0.0824, 0.3476], ["C", "2a", 0.2641, 0.527, 0.7884], ["C", "2a", 0.3812, 0.2256, 0.4575], ["C", "2a", 0.4239, 0.2063, 0.8293], ["H", "2a", 0.0105, 0.1363, 0.4311], ["H", "2a", 0.0956, 0.8769, 0.0889], ["H", "2a", 0.096, 0.5463, 0.9849], ["H", "2a", 0.0788, 0.3008, 0.1955], ["H", "2a", 0.112, 0.8982, 0.4785], ["H", "2a", 0.2116, 0.4583, 0.425], ["H", "2a", 0.2477, 0.9646, 0.7752], ["H", "2a", 0.3371, 0.9542, 0.3369], ["H", "2a", 0.3544, 0.3182, 0.1358], ["H", "2a", 0.4662, 0.145, 0.5568], ["H", "2a", 0.4843, 0.2892, 0.4055], ["H", "2a", 0.4493, 0.9838, 0.1296], ["O", "2a", 0.0751, 0.614, 0.2815], ["O", "2a", 0.2838, 0.7056, 0.7778], ["O", "2a", 0.2822, 0.3768, 0.5096], ["O", "2a", 0.2836, 0.1956, 0.1037], ["O", "2a", 0.4271, 0.6111, 0.14], ["N", "2a", 0.2471, 0.1163, 0.7788], ["N", "2a", 0.4222, 0.4088, 0.8415]], "relaxed_in": "r²SCAN+rVV10", "starting_structure": "a measured one from the Crystallography Open Database"}, "ground_state": {"method": "r²SCAN+rVV10", "program": "our DFT code", "energy_above_hull_meV_per_atom": 161, "magnetic_order": "none"}, "notes_on_the_results": {"notes": ["The remaining notes are on the crystal's structure and ground state.", "Its volume ends 6% smaller than in the measured structure from which it began. The calculation leaves out thermal and zero-point expansion."]}, "run_times": {"this_property": ["Our DFT code, r²SCAN+rVV10 single point with Bader charges (56 atoms, 90 k-points): 58 s on 16 vCPUs (Intel Xeon)."]}}